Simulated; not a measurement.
{"formula": "Ca2LaTaN4", "space_group": "Pmn2_1", "property": "spontaneous polarisation and its reversal", "method": {"name": "r²SCAN, by the Berry phase along a path from a relaxed non-polar structure, at 0 K", "program": "The DFT code, with our own scripts for that structure, the path, the branch and the barrier", "known_error": "In our tests on 22 ferroelectric phases, the polarisation at 0 K was typically 28% from the one measured at finite temperature and usually too high, by half or more in all five with barriers under 5 meV per atom. At worst it was 6.6 times the measured one in SrBi₂Ta₂O₉ and 3.5 times in Sn₂P₂S₆, or 1.9 and 2.3 times other published values, which we took up only after seeing those misses. No measurement tests the barrier or the field."}, "notes": ["The polarisation is the change from the reference, a non-polar structure halfway to the reversed crystal, on the one branch that the Berry phase follows over 7 points of a path from there to the crystal, which are interpolated and not relaxed. It is the charge that this route carries, and one that moves other atoms, or turns whole molecules, can give another size or the opposite sign.", "The reference was relaxed with its symmetry held, and is given with its own axes, origin and order of sites.", "The shifts of the crystal's sites run from the reference to the crystal, and are measured from the mean of the N atoms.", "The reference is the top of the path. Another route could be easier.", "The ideal field comes from the path's steepest slope of the energy against the polarisation, with the whole crystal turning over at once. Real crystals switch at far lower fields, by moving the walls between domains, if they don't break down first.", "The search went on to far references, which take a large shear, or a shift of over 1.2 Å for some atom or 0.56 Å as a root mean square.", "Of four far references that were found, DFT was given only the one that a learned potential, PET-OMat, chose after relaxing each itself. No value here is the potential's.", "The values leave out spin–orbit coupling.", "The remaining notes are on the crystal's structure and ground state.", "The gap in r²SCAN is typically 20 to 30% too narrow, by our tests."], "structure": {"cell": {"a": 7.709, "b": 6.746, "c": 5.414}, "sites": [["Ca", "4b", 0.2468, 0.1661, 0], ["La", "2a", 0, 0.3498, 0.4983], ["Ta", "2a", 0, 0.6813, 0.0288], ["N", "2a", 0, 0.3929, 0.9641], ["N", "2a", 0, 0.6822, 0.3834], ["N", "4b", 0.2187, 0.8173, 0.9446]], "relaxed_in": "r²SCAN", "starting_structure": "a calculated one from the Alexandria database"}, "values": {"spontaneous_polarisation_μC_per_cm2": 63.6, "switching_barrier_upper_bound_meV_per_atom": 80.3, "polar_well_depth_upper_bound_meV_per_atom": 80.3, "ideal_switching_field_upper_bound_MV_per_cm": 19.4, "its_components_along_the_axes_μC_per_cm2": {"c": 63.6}, "quanta_between_branches_μC_per_cm2": {"c": 30.8}, "shifts_along_the_polarisation_Å": {"Ca": 0.36, "La": 0.35, "Ta": 0.51, "N1": 0.16, "N2": -0.27, "N3": 0.06}, "reference_band_gap_eV": 1.97, "reference_energy_above_the_crystal_meV_per_atom": 80.3, "reference_structure": {"space_group": "Pmmn", "origin_choice": 2, "cell": {"a": 4.778, "b": 8.177, "c": 6.881}, "sites": [["Ca", "4e", 0.25, 0.0047, 0.1702], ["La", "2a", 0.25, 0.25, 0.6659], ["Ta", "2b", 0.25, 0.75, 0.6808], ["N", "2a", 0.25, 0.25, 0.3317], ["N", "2b", 0.25, 0.75, 0.3934], ["N", "4e", 0.25, 0.5406, 0.8189]]}}, "ground_state": {"method": "r²SCAN", "program": "dft", "energy_above_hull_meV_per_atom": 0, "magnetic_order": "none"}, "notes_on_the_results": {"notes": ["The path has a gap at every point that was calculated.", "A far one, in space group Pmna, lies 720 meV per atom above the crystal. It gives no polarisation, since it has no gap, or one under 0.15 eV, in r²SCAN (whose gaps are usually too narrow)."]}, "run_times": {"this_property": ["r²SCAN relaxation, 2 runs (16 atoms, 36 k-points): 28 s (9 steps) and 35 s (12 steps) on 4 vCPUs (AMD EPYC).", "r²SCAN relaxation, 2 runs (16 atoms): 7 s (54 k-points, 2 steps) and 10 s (150 k-points, 3 steps) on 16 vCPUs (AMD EPYC).", "r²SCAN single point (16 atoms, 144 k-points): 21 s on 4 vCPUs (AMD EPYC).", "r²SCAN single point (16 atoms, 320 k-points): 17 s on 16 vCPUs (AMD EPYC).", "r²SCAN single point with band energies (16 atoms, 54 k-points, bands at 73 k-points): 12 s on 16 vCPUs (AMD EPYC).", "r²SCAN single point with band energies, 2 runs (16 atoms, 54 k-points): 14 s (bands at 7 k-points) and 18 s (bands at 22 k-points) on 4 vCPUs (AMD EPYC).", "r²SCAN single point with Berry-phase polarisation, 7 runs (16 atoms, 175 k-points): 54 s to 2.9 min each on 4 vCPUs (AMD EPYC), summing to 9.3 min.", "The learned potential PET-OMat, screening of polarisation-switching paths (16 atoms, 4 paths): 25 s on 4 vCPUs (Intel Xeon).", "Together these used 59 vCPU-minutes."]}}